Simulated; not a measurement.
{"formula": "PrCu3Ru4O12", "space_group": "Im-3", "property": "electric field gradients and quadrupole couplings", "method": {"name": "r²SCAN+U (U = 3 eV on Cu)", "program": "our DFT code", "known_error": "In our tests on 74 crystals, none a known magnet or with a U, 83 quadrupole couplings lay typically 10% from the measured ones, but small ones can be far off, and in four salts with nearly degenerate d orbitals Fe's Mössbauer splittings were mostly 1.6 to 3 times too large."}, "notes": ["The gradients are for atoms at rest. Vzz is the tensor's principal value of largest size. A coupling is the size of eQVzz/h, for the isotope's tabulated quadrupole moment Q (Stone, IAEA, INDC(NDS)-0833, 2021).", "In our tests on five metals of lanthanides with 4f in the core, each relaxed in both codes, our DFT code's and VASP's gradients at atoms other than the lanthanide and Pt differed by up to a quarter, and small ones and their asymmetries by more.", "Any hyperfine field from the 4f moments of Pr is left out.", "The remaining notes are on the crystal's structure and ground state.", "Pr is calculated as trivalent, with its 4f electrons held in the core, so their moment and levels are left out. Its PAW file is pslibrary's, regenerated with an added f projector that was set by agreement with VASP.", "r²SCAN+U can choose the wrong magnetic order, or give one to a crystal that really has none."], "caution": "Some of these results are doubtful; see the notes after them.", "structure": {"cell": {"a": 7.49}, "sites": [["Pr", "2a", 0, 0, 0], ["Cu", "6b", 0, 0.5, 0.5], ["Ru", "8c", 0.25, 0.25, 0.25], ["O", "24g", 0, 0.175, 0.3043]], "relaxed_in": "r²SCAN+U (U = 3 eV on Cu)", "starting_structure": "a calculated one from the Materials Project"}, "values": {"sites": {"Pr": {"Vzz_1e21_V_per_m2": null}, "Cu": {"Vzz_1e21_V_per_m2": -8.29, "asymmetry": 0.29, "Vzz_axis": "along ⟨100⟩", "isotope": "63Cu", "quadrupole_coupling_size_MHz": 44.1, "highest_NQR_line_MHz": 22.4}, "Ru": {"Vzz_1e21_V_per_m2": -4.03, "asymmetry": 0.95, "isotope": "101Ru", "quadrupole_coupling_size_MHz": 44.8, "highest_NQR_line_MHz": 12.0}, "O": {"Vzz_1e21_V_per_m2": -7.67, "asymmetry": 0.5, "isotope": "17O", "quadrupole_coupling_size_MHz": 4.75, "highest_NQR_line_MHz": 1.36}}}, "ground_state": {"method": "r²SCAN+U", "program": "our DFT code", "energy_above_hull_meV_per_atom": 18, "magnetic_order_without_4f_moments": "ferrimagnetic", "kind_of_order_is_decided_in_this_method": false}, "notes_on_the_results": {"notes": ["In 10²¹ V/m², Vzz comes out as −1.13 (asymmetry 0.16) at Pr. That isn't given as a value, since the 4f electrons are frozen as a round shell, which leaves out their own gradient.", "By Löwdin's projections, Cu's d orbitals hold 9.33 electrons, and dxy + dx²−y² − (dxz + dyz)/2 − dz² is −0.58, with z along the axis of Vzz. These counts move charge from anions to cations, so they compare only between sites with like neighbours, and to about 0.03 electron. A positive imbalance makes Vzz more positive, but uneven p orbitals, which aren't counted, often outweigh it.", "At Ru and O, a coarser mesh of k-points may change the gradient by up to a quarter, or by 0.04 × 10²¹ V/m² where it is small.", "The gradients are those of the magnetic state, whose order, uneven filling of the orbitals or slight distortion can give a site a gradient or an asymmetry that the structure's symmetry forbids. Where it makes a site's atoms differ, the largest is given. Vzz runs from −8.29 to −3.46 at Cu and from −7.67 to +6.53 at O. An NQR line leaves out the hyperfine field of that order, which would split it.", "Where the asymmetry is near 1, Vzz's sign and axis say little.", "The remaining notes are on the crystal's structure and ground state.", "The magnetic order is undecided, since the lowest states are too close to rank with confidence.", "The electrons with a U may settle in several states, and this is the lowest that a search found in this cell.", "The crystal comes out as a metal with its U, which suits insulators: a U favours moments, and an order of charges or orbitals that would open a gap can be missed.", "The ground state leaves out spin–orbit coupling, which is strong on Ru, and can change or remove the moments, and with them the order and any gap."]}, "run_times": {"this_property": ["Our DFT code, r²SCAN+U single point with electric field gradients, 2 runs (20 atoms, spin-polarised): 55 s (500 k-points) and 78 s (864 k-points) on 16 vCPUs (AMD EPYC).", "Our DFT code, r²SCAN+U single point (20 atoms, 500 k-points, spin-polarised): 69 s on 16 vCPUs (AMD EPYC).", "Together these used 54 vCPU-minutes."]}}